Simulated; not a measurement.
{"formula": "CsI", "space_group": "Pm-3m", "property": "the electronic and static permittivities, Born charges and optical vibrations at Γ", "method": {"name": "the dielectric response, starting from the crystal as relaxed in RPBE", "program": "our DFT code", "run_in": "RPBE", "as_run": ["Our DFT code calculated the response to a field and the vibrations at Γ by perturbation theory in RPBE, for the relaxed crystal."], "by_quantity": ["birefringence: RPBE, of the electrons alone, at long wavelengths; in size", "refractive index: RPBE, of the electrons alone, at long wavelengths"], "in_general": "Perturbation theory gives the electronic permittivity and, except in most magnets, the Born charges. Where it can't take the ground state's functional, another stands in. Harmonic vibrations give the ions' part. Against measurements, r²SCAN's electronic permittivity was typically 5% off (HSE06's 2%), at worst 31% high or 66% low, and the top frequency 3%. Across 120 crystals, r²SCAN's static permittivity was typically 4% off below 20, and 21% above. Our DFT code gives the electrons' response and force constants. A repeat uses VASP. Our own scripts take slopes where runs give only forces or Berry phases, impose symmetry and sum rules, find the modes, and apply Gonze and Lee's formulas."}, "notes": ["Our DFT code calculated the response to a field and the vibrations at Γ by perturbation theory in RPBE, for the relaxed crystal."], "values": {"electronic_permittivity": 2.88, "static_permittivity": 14.8, "refractive_index": 1.696, "birefringence": 0, "lowest_optical_vibration_at_Γ_in_cm⁻¹": 31, "highest_vibration_at_Γ_without_the_longitudinal_shift_in_cm⁻¹": 31, "highest_vibration_at_Γ_with_the_longitudinal_shift_in_cm⁻¹": 71}, "structure": {"cell": {"a": 4.869}, "sites": [["Cs", "1a", 0, 0, 0], ["I", "1b", 0.5, 0.5, 0.5]], "relaxed_in": "RPBE", "starting_structure": "a measured one from the Crystallography Open Database"}, "notes_on_the_results": {"notes": ["Electronic permittivity ε∞, with the ions held: 2.88. Well below the gap and above the vibrations, the mean gives a refractive index of 1.696.", "Born charges in e, as means over directions: Cs +1.33, I −1.33.", "Static permittivity, with the ions free and the cell held: 14.8. The ions' part comes from the vibration at 31 cm⁻¹, whose kinetic energy is 51% I and 49% Cs.", "Optical vibrations at Γ, without the longitudinal shift, in cm⁻¹: 31* (×3). Those marked * are infrared-active. With the field that a long polar wave brings, the highest frequency in any direction is 71 cm⁻¹."]}, "run_times": {"this_calculation": ["Our DFT code, RPBE DFPT Γ-point phonons, permittivity and Born charges with their ground state (2 atoms, 5×5×5 k-mesh, 6×6×6 k-mesh for the field's response in a reduced basis): 9 s on 4 vCPUs (Intel Xeon)."]}}